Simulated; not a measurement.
{"formula": "Fe2As", "space_group": "P4/nmm", "property": "relaxed structure and ground state", "method": {"name": "optB88-vdW", "program": "VASP 6.6.1", "in_general": "The crystal is relaxed with density functional theory in VASP, a plane-wave PAW code, using optB88-vdW, a nonlocal van der Waals functional, with spin. DFT starts from a learned potential's guess (PET-MAD or PET-OMat) where that lies near the starting structure, and from the starting structure too where the guess goes far. A few collinear magnetic orders are tried wherever a moment survives, and the relaxation keeps the starting symmetry unless such an order lowers it. All this is at 0 K, for perfectly ordered crystals, without zero-point energy, spin–orbit coupling or a Hubbard U. VASP gives the energies, forces and stresses, and our own optimiser moves the atoms and the cell, with the stress corrected for the finite cutoff.", "caveats": ["This functional's exchange is a GGA's, which makes a magnetic insulator's gap far too narrow, or closes it. In our test rev-vdW-DF2 gave NiCl₂ 1.0 eV, where HSE06 gave 4.2."]}, "notes": ["This functional's exchange is a GGA's, which makes a magnetic insulator's gap far too narrow, or closes it. In our test rev-vdW-DF2 gave NiCl₂ 1.0 eV, where HSE06 gave 4.2."], "values": {"volume_Å3_per_atom": 12.77, "density_g_per_cm3": 8.09, "formation_energy_eV_per_atom": -0.042, "band_gap_eV": 0.0, "magnetic_order": "antiferromagnetic", "net_spin_moment_μB_per_formula_unit": 0.0, "largest_atomic_spin_moment_μB": 2.2}, "structure": {"origin_choice": 2, "cell": {"a": 3.627, "c": 5.824}, "sites": [["Fe", "2a", 0.75, 0.25, 0], ["Fe", "2c", 0.25, 0.25, 0.3245], ["As", "2c", 0.25, 0.25, 0.7333]], "relaxed_in": "optB88-vdW", "starting_structure": "a measured one from the Crystallography Open Database", "before_relaxation": {"space_group": "P4/nmm", "origin_choice": 2, "cell": {"a": 3.627, "c": 5.973}, "sites": [["Fe", "2a", 0.75, 0.25, 0], ["Fe", "2c", 0.25, 0.25, 0.33], ["As", "2c", 0.25, 0.25, 0.735]]}}, "measured": ["Measured at an unlisted temperature: a = 3.627 Å and c = 5.973 Å (Arkiv foer Kemi, Mineralogi och Geologi, B 12, 1, 1935; COD 1011298). Cells that old were often given in kX units, and so may be 0.2% too short. The relaxed volume is 2.5% smaller. In the measured cell, the relaxed fractional coordinates put every atom within 0.04 Å of its measured place."], "notes_on_the_results": {"notes": ["Relaxed Fe₂As: space group P4/nmm, 6 atoms in the primitive cell, 12.77 Å³ per atom, 8.09 g/cm³", "Neighbours: Fe1 has 4 As at 2.39 Å and 8 Fe (4 at 2.56 and 4 at 2.62 Å) [FeAs₄ tetrahedron, angles 99 to 115°]. Fe2 has 5 As (1 at 2.38 and 4 at 2.59 Å) and 4 Fe at 2.62 Å. As has 9 Fe (1 at 2.38, 4 at 2.39 and 4 at 2.59 Å).", "DFT ends in this structure both from the starting structure and from a learned potential's guess.", "Formation energy: −0.042 eV per atom, from ferromagnetic bcc Fe (space group Im-3m) and grey As (space group R-3m).", "Magnetism: undecided, since the lowest states are too close to rank with confidence. One has a net moment of 3.3 μB per formula unit, and the results here are for another, which is antiferromagnetic, with no net moment. Spins are parallel out to 2.62 Å, and opposed in all of the Fe2–Fe2 pairs at 3.28 Å and in none of the Fe1–Fe1 pairs at 3.63 Å. The spins form (001) layers 1.9 to 2.0 Å apart, three up and three down. The moments within atomic spheres, whose radii are about 0.4 of each atom's shortest bond and so grow with it, are Fe1 ±1.16, Fe2 ±2.20 μB.", "This is the lowest state found from 20 collinear starts. On the structure relaxed from parallel spins, rougher runs with fewer k-points give the states these energies in meV per Fe, by the share of pairs that are opposed: parallel, 0; this order (none of Fe1–Fe2 at 2.57 Å, all of Fe2–Fe2 at 3.37 Å, all of Fe1–Fe1 at 5.76 Å and none at 5.80 Å), +3.4; 1/4 of Fe1–Fe2 at 2.57 Å, half of Fe2–Fe2 at 3.37 Å, all of Fe1–Fe1 at 5.76 Å and half at 5.80 Å, +46. With each relaxed and with the full k-points, this state lies 2.3 meV per Fe below parallel spins. The list leaves out further states, from +48 up.", "Band gap (optB88-vdW): none, so it is a metal. The density of states at the Fermi level, averaged over about 0.1 eV, is 1.02 per eV per atom."]}, "run_times": {"this_calculation": ["VASP, optB88-vdW single point, 27 runs: from 31 s (6 atoms, 294 k-points, light settings) to 21 min (6 atoms, 256 k-points, spin-polarised, light settings) on 16 vCPUs, summing to 2.3 h.", "The learned potential PET-OMat, finite-difference Hessian to precondition DFT's relaxation, 7 runs: from 9 s to 16 s (both of those: 6 atoms) on 4 vCPUs, summing to 86 s.", "VASP, optB88-vdW relaxation, 7 runs (spin-polarised): from 5.4 min (6 atoms, 576 k-points, 3 steps) to 72 min (12 atoms, 128 k-points, 7 steps) on 16 vCPUs, summing to 2.7 h.", "VASP, optB88-vdW single point with band energies (12 atoms, 288 k-points, bands at 102 k-points, spin-polarised): 14 min on 16 vCPUs (AMD EPYC).", "Together these used 82 vCPU-hours."]}}